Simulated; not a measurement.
{"formula": "HfRh4Zn3", "space_group": "R-3m", "property": "optical response and colour of a metal", "method": {"name": "r²SCAN", "program": "dft", "known_error": "In our tests on 21 metals, its reflectance near 633 nm missed the measured one by 4 percentage points in the median, but by 19 to 28 in copper, TiN and AuAl₂, and in an earlier test by 38 in VN."}, "notes": ["The spectrum is that of independent particles, without local fields or spin–orbit coupling. The free electrons' damping isn't calculated, but taken as 0.1 eV. The transitions between bands are smeared by 0.1 eV, and their lifetimes, which would smooth peaks and dips, are left out.", "A reflectance is a flat surface's at normal incidence, and the colour is that of its mirror reflection in daylight. They and ε are means over polarisations. The film is free-standing and has that mean ε, and the sunlight is AM1.5G. The sphere is far smaller than the wavelength, and a value for a range is a mean over photon energy.", "The lowest plasmon is taken as the first energy at which ε₁ rises through zero with an ε₂ under 2, or under 5 if that zero is sharp. The strongest peak of energy loss can lie far higher. Over 8 eV ε₁ often grazes zero, so the plasmon can be many eV wide, and another zero could have counted. Its energy hasn't been tested against measurement."], "values": {"unscreened_plasma_energy_of_free_electrons_eV": 4.76, "least_unscreened_plasma_energy_over_polarisations_eV": 4.3, "polarisation_of_plasmon_and_onset": "across c", "lowest_plasmon_eV": 14.27, "interband_onset_eV": null, "reflectance_percent": {"450 nm": 47, "550 nm": 51, "633 nm": 52, "650 nm": 51}, "permittivity_at_633_nm": {"ε1": 3.1, "ε2": 21}, "interband_ε2": {"0.5 eV": 51, "0.75 eV": 27, "1 eV": 22, "1.25 eV": 23, "1.5 eV": 21, "2 eV": 21, "3 eV": 15, "5 eV": 9.0}, "colour_CIELAB": {"L*": 76, "a*": 2, "b*": 4, "C*": 4}, "sunlight_absorbed_by_an_opaque_piece_percent": 45, "daylight_through_a_10_nm_film_percent": 26, "width_of_hyperbolic_range_eV": 0.0, "absorption_of_a_small_sphere_in_water_um2_per_um3": {"400 to 700 nm": 14, "700 to 1350 nm": 6.3}, "mean_interband_ε2_from_800_to_2500_nm": 26}, "structure": {"cell": {"a": 4.325, "c": 21.048}, "sites": [["Hf", "3a", 0, 0, 0], ["Rh", "6c", 0, 0, 0.1268], ["Rh", "6c", 0, 0, 0.3778], ["Zn", "3b", 0, 0, 0.5], ["Zn", "6c", 0, 0, 0.2492]], "relaxed_in": "r²SCAN", "starting_structure": "a calculated one from the Alexandria database"}, "ground_state": {"method": "r²SCAN", "program": "dft", "energy_above_hull_meV_per_atom": 16, "magnetic_order": "none"}, "notes_on_the_results": {"notes": ["The free electrons' plasma energy is 4.76 eV (5.0 across c and 4.3 along c). The plasmon is given for light polarised across c, where the crystal conducts best. That polarisation's ε₁ first rises through zero at 1.61 eV, but with an ε₂ of 18 that is too damped to count as a plasmon. The lowest zero that is sharp, or has little loss, is the plasmon at 14.27 eV.", "For light polarised across c, the ε₂ of the transitions between bands is already over 1 at 0.3 eV, the lowest energy that is looked at, so no onset is given. A clear window, in which it stays under 1 just above the plasmon, is looked for only where the plasmon lies under 5 eV.", "The absorption of a small sphere of it in water has no strong, clear peak between 0.5 and 5 eV, but rises to 54 μm² per μm³ by 5 eV. The sphere's plasmon needs ε₁ near −3.5 and a small ε₂.", "From 3.96 eV to 4.65 eV, ε₁ is negative for one polarisation and positive for another, and that is the widest of several such stretches. But to count as hyperbolic it has to be larger in size than ε₂ in both, and no such range is 0.05 eV wide. Within that stretch it comes nearest at 4.30 eV, where ε is 2.0 + 9.9i across c and −2.4 + 12i along c.", "The remaining notes are on the crystal's structure and ground state.", "The crystal lies 16 meV per atom above another structure of this formula, one from OQMD in space group P4/mmm."]}, "run_times": {"this_property": ["r²SCAN single point with independent-particle optics (8 atoms, 500 k-points, 127 bands, k·p interpolation between the k-points): 87 s on 4 vCPUs (Intel Xeon)."]}}